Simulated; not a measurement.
{"formula": "C18H12Lu2O14", "space_group": "P-1", "property": "point defect", "of": {"defect": "O vacancy", "site": ["O", "2i", 0.3583, 0.5502, 0.3346]}, "method": {"name": "HSE06 supercell at one k-point, with the atoms held where r²SCAN+rVV10 left them after a search in PBEsol, and corrected for its size", "program": "VASP 6.6.1, with our DFT code for the band gap and the permittivities, and pydefect 0.10.1 for the correction", "known_error": "Seven anion vacancies' levels were 0.5 eV from measured ones on average."}, "notes": ["Only the nearest neighbours are listed, so longer bonds may be left out.", "The remaining notes are on the crystal's structure and ground state.", "The gap in r²SCAN+rVV10 is typically 20 to 30% too narrow, by our tests."], "caution": "Some of these results are doubtful; see the notes after them.", "structure": {"cell": {"a": 6.957, "b": 7.426, "c": 10.077, "alpha": 74.88, "beta": 71.67, "gamma": 87.99}, "sites": [["Lu", "2i", 0.1886, 0.2836, 0.4863], ["H", "2i", 0.228, 0.4101, 0.1489], ["H", "2i", 0.182, 0.8046, 0.0889], ["H", "2i", 0.3398, 0.3887, 0.8959], ["H", "2i", 0.276, 0.6606, 0.332], ["H", "2i", 0.4314, 0.8085, 0.8497], ["H", "2i", 0.4937, 0.5859, 0.333], ["C", "2i", 0.0639, 0.4905, 0.8565], ["C", "2i", 0.126, 0.4659, 0.7077], ["C", "2i", 0.1281, 0.4477, 0.0839], ["C", "2i", 0.1913, 0.4373, 0.9415], ["C", "2i", 0.212, 0.9886, 0.2794], ["C", "2i", 0.3222, 0.8888, 0.0496], ["C", "2i", 0.3602, 0.997, 0.1339], ["C", "2i", 0.4176, 0.9285, 0.5575], ["C", "2i", 0.4613, 0.8909, 0.9161], ["O", "2i", 0.0317, 0.5374, 0.6193], ["O", "2i", 0.1117, 0.8344, 0.3485], ["O", "2i", 0.198, 0.1291, 0.3273], ["O", "2i", 0.2471, 0.9887, 0.6062], ["O", "2i", 0.2672, 0.357, 0.6723], ["O", "2i", 0.3583, 0.5502, 0.3346], ["O", "2i", 0.4707, 0.7638, 0.5921]], "relaxed_in": "r²SCAN+rVV10", "starting_structure": "a measured one from the Crystallography Open Database"}, "values": {"host_band_gap_eV": 4.33, "stable_charges": [2, 0], "transition_levels": [{"charges": "+2/0", "above_valence_band_eV": 1.88, "below_conduction_band_eV": 2.45}]}, "ground_state": {"method": "r²SCAN+rVV10", "program": "our DFT code", "energy_above_hull_meV_per_atom": 130, "magnetic_order": "none"}, "notes_on_the_results": {"notes": ["Charges from +2 to −2 were calculated, in a supercell of 92 atoms whose images lie 10.0 Å apart. There, at one mean-value k-point, away from Γ, VASP relaxed 17 defect structures with PBEsol, and then, with r²SCAN+rVV10, the best at each charge that the defect held. A relaxation stops, often at its first step in the second functional, once it is predicted to gain under 4 meV more in the first or 8 meV in the second, and that gain is counted. One that runs out of steps may have up to 50 meV left. The size correction (after Kumagai and Oba) uses a static permittivity of 4.1 to 5.9 by axis. Of three sites it is on the one that is lowest at a charge of 0, by 1.32 and 1.35 eV in PBEsol. Its other charges were started only there, and on another site its levels may differ. Of the seven sites that O has, only three were calculated.", "VASP then ran HSE06 on four of the defect's structures and on the perfect cell, with the atoms held. Those are the states that were stable in r²SCAN or might become so, and the hybrid hasn't tested any other charge. The valence-band top is the perfect cell's highest level, moved by r²SCAN's step from its k-point to the true top, and the gap of 4.3 eV is HSE06's by our DFT code.", "As the Fermi level rises through the gap, the defect's charge goes from +2 to 0. (+2/0) lies 1.88 eV above the valence-band top and 2.45 eV below the conduction-band bottom. It takes more than one electron at once (negative U), and there the charge +1 lies 1.03 eV higher. No negative state was found to be stable in the gap (though −1 misses by under 0.01 eV).", "Counting from the valence-band top, the study from r²SCAN+rVV10's energies, in the same gap, has (+2/0) at 1.69 eV.", "At a charge of 0, its 2 nearest H (at first 0.98 Å away) move about 0.55 Å inwards, and two H have formed a bond of 0.74 Å. At a charge of +2, one H atom nearby moves 1.6 Å away from the site, and then has 1 O at 0.97 Å, while one other H atom moves 1.0 Å away from the site, and 4 atoms have between them formed 2 H–O bonds of 0.97 to 1.01 Å.", "HSE06 often makes so wide a gap too narrow, by a few tenths of an eV or, in the widest, by over 2 eV, so levels may lie further from one edge or both than is given, and one just inside the true gap may be missed."]}, "run_times": {"this_property": ["Our DFT code, r²SCAN single point, 2 runs (46 atoms): 8 s (24 k-points) and 24 s (100 k-points) on 16 vCPUs (AMD EPYC).", "Our DFT code, r²SCAN single point with band energies, 3 runs (46 atoms, 24 k-points): from 16 s (bands at 15 k-points) to 28 s (bands at 108 k-points) on 16 vCPUs, summing to 61 s.", "Our DFT code, HSE06 single point with band energies (46 atoms, 12 k-points, bands at 3 k-points): 2.6 min on 16 vCPUs (AMD EPYC).", "Our DFT code, r²SCAN single point with band energies (46 atoms, 48 k-points, bands at 4 k-points): 8 s on 16 vCPUs (AMD EPYC).", "Our DFT code, r²SCAN DFPT Γ-point phonons, permittivity and Born charges with their ground state (46 atoms, 24 k-points, further k-points of its own for the field's response): 4.3 min on 16 vCPUs (Intel Xeon).", "pydefect, finite-size charge corrections, 17 runs: 2 to 4 s each on 4 vCPUs (Intel Xeon), summing to 40 s.", "Its runs, timed or not, include those on the perfect crystal, and the semilocal search for the defect's structures."]}}